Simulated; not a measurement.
{"fragment": "Ru(C2H5)Cl(CO)3", "formula": "RuC5H5O3Cl", "face": "RuAl(100)", "about": "Part of a network of reactions for the thermal atomic layer deposition of RuAl on itself. The slab was cut from the crystal at rev-vdW-DF2's lattice (a = 2.993 Å), and is 8.8 Å thick, with its lowest 57% of atoms held and Al outermost. In rev-vdW-DF2 it had the lowest surface energy of 8 endings of 5 low-index faces that aren't polar, each in its smallest cell, at chemical potentials midway between those of the film's equilibria with its two neighbouring solids. In rev-vdW-DF2's tests of this slab with Cl, CO and an adatom, a finer k-mesh than the energies' moved an energy of adsorption by up to 0.02 eV (0.9%), a wider cell (where the site was the same) by 0.02 eV (0.9%), and more held layers by 0.02 eV (1.2%), where the percentages are of those energies' mean size.", "method": "Plane-wave PAW DFT. rev-vdW-DF2 made the structures and vibrations, from starts that learned potentials proposed, and r²SCAN+rVV10, optB88-vdW and RPBE are single points on those structures. optB88-vdW is close kin to rev-vdW-DF2, so their agreement shows little, and RPBE has no dispersion, so it binds large fragments too weakly. A star marks what is adsorbed. Each fragment is alone in its cell on a clean face, where a film that grows is crowded and rough. Energies are electronic, with no zero-point energy unless they say so. The slab is Al72Ru54, with its lowest 72 atoms held, in a cell of 1.61 nm² by 27.5 Å, with a dipole correction. Its k-mesh is 2×2 shifted for structures and 3×3 for energies, which are extrapolated from a Gaussian smearing of 0.2 eV. Each energy had a search for lower electronic states. rev-vdW-DF2's also tested for a magnet, and the other methods have spin only where it found one. Free molecules and solids were relaxed in rev-vdW-DF2 too, in cells and meshes of their own, and each method has one cutoff for them and the slab. Atoms count as bonded within 1.22 times the sum of their covalent radii plus 0.1 Å, and hollows of different stacking aren't told apart. Wavenumbers are with the slab held still, so by the reduced mass the stretch of a bond to one of its atoms is too low, by up to about half where that atom is much the lighter.", "search": "The learned potential PET-MAD relaxed 112 starts, which were made by docking it at random sites. It then tried 96 changes to the lowest. Another learned potential relaxed 144 more starts. DFT relaxed 4 of the proposed structures.", "known_errors": ["Against 9 binding energies of H, O and small molecules on Ru, Rh and Ir, derived from measurements, the mean absolute error was 0.33 eV (29% of the mean size) in rev-vdW-DF2, 0.49 (43%) in r²SCAN+rVV10, 0.33 (29%) in optB88-vdW and 0.29 (25%) in RPBE. In rev-vdW-DF2, all of them were too strong. RPBE's error is mostly that of NH₃ and two alkanes, which it binds too weakly or not at all. In rev-vdW-DF2, 7 differences between them of over 0.2 eV (0.61 on average) were 25% off, and 100% had the right sign. So rev-vdW-DF2 missed our pass mark (0.2 eV and 25%, with differences under 50% off and 85% right in sign). Trends between faces are barely tested. No measured case had a halogen, a precursor or a large ligand, or was on Mo or a compound.", "In all 26 whole reactions that were checked against tabulated enthalpies (of metal halides, carbonyls and RuO₄), all four methods put the way from the gaseous precursor to the film too far uphill, by a mean 1.6 to 1.9 eV a molecule (47% to 57% of the mean size). Their spread doesn't show this error, and how it's shared among the steps is unknown.", "A random 75 early fragments were searched again, about three times as hard and from another seed. In rev-vdW-DF2 that found a state over 0.1 eV lower (3% of a mean formation energy) in 6 of them, by at most 0.8 eV. The larger ones among them had had about 50 to 65 starts on PET-MAD, where later ones have 112."], "first_starts_that_became_something_else_on_PET-MAD": {"Ru(C2H5)(CO)3* + Cl*": 17, "Ru(C2H5)Cl(CO)2* + CO*": 7, "Ru(C2H5)(OCCO)(CO)* + Cl*": 2, "RuCl(CO)3* + C2H5*": 1, "others": 1}, "formation_energy_eV": {"reaction": "Ru(solid) + 5 CH4(g) + 3 H2O(g) + HCl(g) → Ru(C2H5)Cl(CO)3* + 11 H2(g)", "rev-vdW-DF2": 4.29, "r²SCAN+rVV10": 5.18, "optB88-vdW": 3.77, "RPBE": 6.0, "range": "2.23 eV, 46% of their mean size (1.41 eV without RPBE)", "signs": "agree"}, "in_rev-vdW-DF2": {"bonded": "Ru to 3 Al; C to 1 Al (×2); Cl to 1 Al", "bonds_to_the_slab_Å": {"Ru1–Al(s)": [2.68, 2.92, 2.95], "C9–Al(s)": [2.18], "C13–Al(s)": [2.15], "Cl15–Al(s)": [2.27]}, "own_bonds_Å": {"Ru1–C2": 2.21, "C2–C5": 1.51, "Ru1–C9": 2.05, "C9–O10": 1.18, "Ru1–C11": 1.84, "C11–O12": 1.17, "Ru1–C13": 2.08, "C13–O14": 1.18, "Ru1–Cl15": 2.56}, "bader_charge_e": -2.13, "bader_charges_e": {"Ru1": 0.38, "C2": -0.11, "C5": 0.04, "C9": 0.46, "O10": -1.11, "C11": 0.79, "O12": -1.13, "C13": 0.44, "O14": -1.11, "Cl15": -0.76}, "work_function_eV": {"clean": 3.39, "with_it": 4.3}, "largest_move_of_a_slab_atom_Å": 0.16, "poses_and_their_eV_above_it_on_the_structures_mesh": [["Ru to 3 Al; C to 1 Al (×2); Cl to 1 Al", 0.0], ["Ru to 1 Al; O to 1 Al (×2); Cl to 1 Al", 0.08], ["Ru to 1 Al; O to 1 Al; Cl to 1 Al", 0.09]], "structure_Å": "Ru1 0.00 0.00 2.15; C2 -0.24 -0.13 4.35; H3 -0.84 -1.05 4.42; H4 -0.89 0.69 4.67; C5 1.00 -0.22 5.20; H6 1.64 -1.07 4.93; H7 1.62 0.69 5.15; H8 0.71 -0.36 6.26; C9 2.04 0.01 2.29; O10 2.92 0.38 2.98; C11 0.02 1.78 2.63; O12 0.05 2.85 3.09; C13 -2.07 -0.02 2.26; O14 -2.91 0.26 3.05; Cl15 0.01 -2.55 2.39; Al(s) -2.13 -0.42 0.16; Al(s) 2.08 -0.43 0.15; Al(s) -0.03 1.67 0.06; Al(s) -0.02 -2.56 0.12"}, "doubts": ["Some of these results are doubtful; see the notes after them."], "notes_on_the_results": {"doubts": ["In DFT 1 of its 4 starts didn't stay whole, and the lowest of those became Ru(C2H5)(CO)3* + Cl*, so this minimum may be a high and short-lived one, whose energy is no guide to how strongly the face binds it."]}, "run_times": ["a search for a fragment's poses with the learned potential PET-MAD (141 atoms): 908 s on 16 vCPUs (AMD EPYC).", "relaxations with a learned potential, and not DFT (141 atoms): 28 s on one shared H100.", "rev-vdW-DF2 relaxation of a slab, 5 runs (126 to 141 atoms): 84 to 1,121 s each on 16 vCPUs (AMD EPYC, Intel Xeon).", "rev-vdW-DF2 single point on a slab, with a search for lower electronic states, 4 runs (126 to 141 atoms): 52 to 442 s each on 16 vCPUs (AMD EPYC, Intel Xeon).", "r²SCAN+rVV10 single point on a slab, with a search for lower electronic states, 2 runs (126 to 141 atoms): 325 to 947 s each on 16 vCPUs (AMD EPYC, Intel Xeon).", "optB88-vdW single point on a slab, with a search for lower electronic states, 2 runs (126 to 141 atoms): 91 to 321 s each on 16 vCPUs (AMD EPYC, Intel Xeon).", "RPBE single point on a slab, with a search for lower electronic states, 2 runs (126 to 141 atoms): 63 to 239 s each on 16 vCPUs (AMD EPYC, Intel Xeon).", "rev-vdW-DF2 force constants of an adsorbate by finite differences in the DFT code, 3 runs (141 atoms): 1,157 to 2,406 s each on 16 vCPUs (Intel Xeon)."]}